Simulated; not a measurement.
{"formula": "BaCu2Au3", "space_group": "P6/mmm", "property": "plasma frequency and Fermi velocity", "method": {"name": "r²SCAN", "program": "The DFT code and BoltzTraP2 26.3.1", "known_error": "In our tests on 28 metals, its plasma frequencies missed the measured ones by 13% in the median and were mostly too high, most of all in the magnets Fe and FeSn, at 1.7 and 2.6 times the measured."}, "notes": ["BoltzTraP2 interpolated the bands from 884 irreducible k-points. The sums over the Fermi surface are at 300 K, without spin–orbit coupling. The plasma frequency is Drude's, unscreened. All electrons are taken to have one mean free path λ, which isn't calculated. Correlations that make electrons heavier are left out."], "structure": {"cell": {"a": 5.839, "c": 4.065}, "sites": [["Ba", "1a", 0, 0, 0], ["Cu", "2c", "1/3", "2/3", 0], ["Au", "3g", 0.5, 0, 0.5]], "relaxed_in": "r²SCAN", "starting_structure": "a calculated one from the Alexandria database"}, "values": {"plasma_frequency_eV": 4.99, "rms_fermi_velocity_1e5_m_per_s": 6.75, "resistivity_times_mean_free_path_1e-16_ohm_m2": 15.5, "lowest_plasma_frequency_eV": 4.41, "highest_plasma_frequency_eV": 5.99, "resistivity_times_mean_free_path_along_best_axis_1e-16_ohm_m2": 10.1, "resistivity_times_mean_free_path_along_worst_axis_1e-16_ohm_m2": 21.1}, "ground_state": {"method": "r²SCAN", "program": "dft", "energy_above_hull_meV_per_atom": 75, "magnetic_order": "none"}, "notes_on_the_results": {"notes": ["The plasma frequency is 4.41 eV in the ab plane and 5.99 along c, with a root mean square of 4.99. On their own k-mesh, these sums have 0.42 states per eV and atom at the Fermi level.", "The resistivity times λ is 21.1 × 10⁻¹⁶ Ω m² in the ab plane and 10.1 along c, with a harmonic mean of 15.5."]}, "run_times": {"this_property": ["r²SCAN single point with band energies, 2 runs (6 atoms, 490 k-points): 17 s (bands at 144 k-points) and 18 s (bands at 70 k-points) on 4 vCPUs (AMD EPYC).", "r²SCAN single point with band energies, 5 runs (6 atoms, 490 k-points): from 8 s (bands at 360 k-points) to 16 s (bands at 320 k-points) on 16 vCPUs (AMD EPYC), summing to 63 s.", "BoltzTraP2, band interpolation and Boltzmann transport, 4 runs (6 atoms, 5 bands): from 9 s (70 irreducible k-points) to 25 s (884 irreducible k-points) on 4 vCPUs (AMD EPYC), summing to 61 s.", "Together these used 23 vCPU-minutes."]}}